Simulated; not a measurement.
{"formula": "ZnCoCr4O8", "space_group": "F-43m", "property": "surface energy and band edges", "of": {"face": "(1 1 0)", "terminations": ["ZnCoCr2O4, with 2 O at 1.33 Å beneath it as cut", "2 O, with 2 Cr at 0.12 Å beneath it as cut"]}, "method": {"name": "r²SCAN+U (U = 2.3 eV on Co and 1 eV on Cr) on a slab, with HSE06 for the band edges that are marked so", "program": "dft"}, "notes": ["The cut breaks 16.2 Cr–O (1.99 to 2.00 Å), 2.0 Co–O (1.97 Å) and 2.0 Zn–O (1.97 Å) bonds per nm², for the two new faces together.", "The slab's two sides differ, so its energy and stress are their means, and any pair of numbers is in the order of the terminations.", "The slab is bare and stoichiometric. A learned potential (PET-OMat) chose its cut and starting positions, from which r²SCAN+U relaxed it, with its middle held.", "The remaining notes are on the crystal's structure and ground state.", "In our tests on oxides, the gap in r²SCAN with a U missed measured ones by 0.5 eV on average, and was about as often too wide as too narrow.", "r²SCAN+U can choose the wrong magnetic order, or give one to a crystal that really has none."], "caution": "Some of these results are doubtful; see the notes after them.", "values": {"mean_surface_energy_J_per_m2": null, "ionisation_energy_eV": null, "electron_affinity_eV": null}, "structure": {"cell": {"a": 8.339}, "sites": [["Zn", "4a", 0, 0, 0], ["Co", "4c", 0.25, 0.25, 0.25], ["Cr", "16e", 0.625, 0.625, 0.625], ["O", "16e", 0.3867, 0.3867, 0.3867], ["O", "16e", 0.8639, 0.8639, 0.8639]], "relaxed_in": "r²SCAN+U (U = 2.3 eV on Co and 1 eV on Cr)", "starting_structure": "a calculated one from the Materials Project", "slab": {"atoms": 168, "thickness_A": 17.6, "surface_cell": {"a": 10.23, "b": 10.23, "gamma": 109.5}}}, "ground_state": {"method": "r²SCAN+U", "program": "dft", "energy_above_hull_meV_per_atom": 1, "magnetic_order": "antiferromagnetic", "kind_of_order_is_decided_in_this_method": false}, "notes_on_the_results": {"notes": ["Those differ slightly, which adds to the error of any difference between the runs, and can by itself fail a check.", "The slab, or the cell that it's set against, may not have kept the crystal's state of spins and orbitals, since the slab has under a quarter of that cell's gap. So its figures are unreliable, and none is given as a value.", "In the slab's middle, the orbitals that have a U started from the crystal's own filling. Near its faces they went on from a thinner slab's, which had started from that too. The free atoms were slightly shaken. Some or all of the outer Co and Cr ions ended in another filling than the crystal's. The outer ions' other fillings weren't searched, and one may lie lower.", "The remaining notes are on the crystal's structure and ground state.", "The magnetic order is undecided, since the lowest states are too close to rank with confidence.", "The gap depends on the order: in r²SCAN+U and on the same k-points, another state, with a net moment of 3.0 μB per formula unit, has a gap that is 0.35 eV narrower.", "In its magnetic order, a distortion strains the crystal by up to 0.5% and shifts atoms by up to 0.02 Å, which is averaged out in the structure that is given."], "on_the_method": {"known_error": "None applies, since it gives no value."}}, "run_times": {"this_property": ["The learned potential PET-OMat, first guess at the structure, which DFT may not use (28 atoms): 9 s on 4 vCPUs (AMD EPYC).", "The learned potential PET-OMat, screening and relaxations of candidate slabs, 8 runs: from 11 s (at most 96 atoms) to 3.6 min (at most 200 atoms, 3 faces) on 16 vCPUs, summing to 13 min.", "r²SCAN+U single point, 31 runs (spin-polarised): from 12 s (28 atoms, 48 k-points) to 13 min (168 atoms, 9 k-points, cell with vacuum) on 16 vCPUs, summing to 2.0 h.", "r²SCAN+U single point, 10 runs (spin-polarised, cell with vacuum): from 22 min (112 atoms, 60 k-points) to 3.2 h (252 atoms, 24 k-points) on 32 vCPUs, summing to 9.1 h.", "r²SCAN+U relaxation in a fixed cell, 9 runs (spin-polarised): from 49 s (28 atoms, 48 k-points, 5 steps) to 25 min (84 atoms, 6 k-points, cell with vacuum, 22 steps) on 16 vCPUs, summing to 88 min.", "r²SCAN+U relaxation in a fixed cell, 2 runs (168 atoms, 9 k-points, spin-polarised, cell with vacuum, 7 steps): 13 to 22 min each on 32 vCPUs.", "r²SCAN+U single point with band energies, 4 runs (spin-polarised, cell with vacuum): from 8.1 min (140 atoms, 8 k-points, bands at 22 k-points) to 25 min (168 atoms, 9 k-points, bands at 14 k-points) on 16 vCPUs, summing to 63 min.", "r²SCAN+U single point with band energies (28 atoms, 24 k-points, bands at 1 k-point, spin-polarised): 54 s on 4 vCPUs (Intel Xeon).", "HSE06 single point with band energies (28 atoms, 24 k-points, bands at 2 k-points, spin-polarised): 60 s on 16 vCPUs (AMD EPYC).", "HSE06 single point, 4 runs (spin-polarised, cell with vacuum): from 2.6 h (84 atoms, 6 k-points) to 14 h (112 atoms, 4 k-points) on 32 vCPUs, summing to 29 h.", "HSE06 single point, with its SCF unconverged, 3 runs (spin-polarised, cell with vacuum): from 14 min (84 atoms, 6 k-points) to 48 min (112 atoms, 4 k-points) on 32 vCPUs, summing to 1.7 h.", "r²SCAN+U single point, with its SCF unconverged (84 atoms, 16 k-points, spin-polarised, cell with vacuum): 2.5 h on 16 vCPUs (AMD EPYC).", "r²SCAN+U single point, with its SCF unconverged (84 atoms, 100 k-points, spin-polarised, cell with vacuum): 15 h on 32 vCPUs (Intel Xeon).", "r²SCAN+U single point, out of memory (84 atoms, 16 k-points, spin-polarised, cell with vacuum): 10 s on 16 vCPUs (Intel Xeon).", "r²SCAN+U single point, out of memory (84 atoms, 100 k-points, spin-polarised, cell with vacuum): 19 s on 32 vCPUs (Intel Xeon).", "r²SCAN+U single point (84 atoms, 16 k-points, spin-polarised, cell with vacuum): 87 min on 16 vCPUs (Intel Xeon).", "r²SCAN+U single point (84 atoms, 100 k-points, spin-polarised, cell with vacuum): 3.6 h on 32 vCPUs (Intel Xeon).", "r²SCAN+U single point, unfinished (252 atoms, 24 k-points, spin-polarised, cell with vacuum): 2.6 h on 32 vCPUs (AMD EPYC).", "Together these used 2116 vCPU-hours.", "These runs were for 12 cuts of its faces together."]}}